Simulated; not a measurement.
{"formula": "BiOBr", "space_group": "P4/nmm", "property": "the gap and the moments in HISS, a hybrid with two range separations", "method": {"name": "a middle-range hybrid, starting from the crystal as relaxed in r²SCAN+rVV10", "program": "dft", "run_in": "HISS", "in_general": "HISS has exact exchange only at middle range (Lucero et al., 2012). Spin–orbit coupling and zero-point motion are left out. Allowing for those, in our tests it usually beat HSE06 in main-group semiconductors above 1.5 eV (tetrahedral ones mostly within 0.3), copper and silver halides, and wide-gap ionic crystals, though there it stays too narrow. Narrower gaps were too wide, and transition-metal oxides' by up to 3 eV. The DFT code gives the levels and the moments, and our own scripts find the band edges among them.", "caveats": ["Spin–orbit coupling, which is left out, may narrow this gap. In our tests on 266 insulators with bismuth, pooled over methods from PBE and r²SCAN to hybrids and G₀W₀, it took 0.45 eV off the gap in the median, and up to 1.7.", "The authors of HISS fitted its three parameters partly to the band gaps of a small set of solids, and this crystal may have been among them."]}, "notes": ["The DFT code calculated the crystal as relaxed in r²SCAN+rVV10, with no atom moved, in HISS, which has exact exchange only at middle range, on PBE: at most 36%, where two electrons are 0.8 Å apart, and none where they meet or are far apart."], "values": {"band_gap_by_HISS_in_eV": 3.48, "excess_of_the_least_direct_gap_over_the_band_gap_by_HISS_in_eV": 0.27}, "structure": {"origin_choice": 2, "cell": {"a": 3.919, "c": 8.161}, "sites": [["Bi", "2c", 0.25, 0.25, 0.1525], ["O", "2a", 0.75, 0.25, 0], ["Br", "2c", 0.25, 0.25, 0.6576]], "relaxed_in": "r²SCAN+rVV10", "starting_structure": "a measured one from the Crystallography Open Database"}, "notes_on_the_results": {"notes": ["Band gap (HISS): 3.48 eV, indirect, from a point near k = (0.4, 0, 0.5) to Z. The least direct gap is 3.76 eV, at Z. Spin–orbit coupling, which is left out, may narrow this gap. In our tests on 266 insulators with bismuth, pooled over methods from PBE and r²SCAN to hybrids and G₀W₀, it took 0.45 eV off the gap in the median, and up to 1.7. r²SCAN+rVV10's own gap is 2.51 eV, and its least direct gap is 2.74 eV. Here k is in the reciprocal axes of the conventional cell."]}, "run_times": {"this_calculation": ["HISS single point with band energies (6 atoms, 64 k-points, bands at 2 k-points): 22 s on 16 vCPUs (Intel Xeon)."]}}